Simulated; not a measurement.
{"formula": "Y3RhPd2Sn3", "space_group": "P-62m", "property": "plasma frequency and Fermi velocity", "method": {"name": "r²SCAN", "program": "The DFT code and BoltzTraP2 26.3.1", "known_error": "In our tests on 28 metals, its plasma frequencies missed the measured ones by 13% in the median and were mostly too high, most of all in the magnets Fe and FeSn, at 1.7 and 2.6 times the measured."}, "notes": ["BoltzTraP2 interpolated the bands from 108 irreducible k-points. The sums over the Fermi surface are at 300 K, without spin–orbit coupling. The plasma frequency is Drude's, unscreened. All electrons are taken to have one mean free path λ, which isn't calculated. Correlations that make electrons heavier are left out."], "values": {"plasma_frequency_eV": 3.14, "rms_fermi_velocity_1e5_m_per_s": 4.56, "resistivity_times_mean_free_path_1e-16_ohm_m2": 23.5, "lowest_plasma_frequency_eV": 2.12, "highest_plasma_frequency_eV": 4.53, "resistivity_times_mean_free_path_along_best_axis_1e-16_ohm_m2": 11.9, "resistivity_times_mean_free_path_along_worst_axis_1e-16_ohm_m2": 45.6}, "structure": {"cell": {"a": 7.63, "c": 3.819}, "sites": [["Y", "3f", 0.4016, 0, 0], ["Rh", "1a", 0, 0, 0], ["Pd", "2d", "1/3", "2/3", 0.5], ["Sn", "3g", 0.7407, 0, 0.5]], "relaxed_in": "r²SCAN", "starting_structure": "a calculated one from the Open Quantum Materials Database"}, "ground_state": {"method": "r²SCAN", "program": "dft", "energy_above_hull_meV_per_atom": 0, "magnetic_order": "none"}, "notes_on_the_results": {"notes": ["The plasma frequency is 2.12 eV in the ab plane and 4.53 along c, with a root mean square of 3.14. On their own k-mesh, these sums have 0.39 states per eV and atom at the Fermi level.", "The resistivity times λ is 45.6 × 10⁻¹⁶ Ω m² in the ab plane and 11.9 along c, with a harmonic mean of 23.5."]}, "run_times": {"this_property": ["r²SCAN single point with band energies, 2 runs (9 atoms, 250 k-points): 19 s (bands at 49 k-points) and 32 s (bands at 108 k-points) on 4 vCPUs (AMD EPYC).", "r²SCAN single point with band energies (9 atoms, 250 k-points, bands at 320 k-points): 20 s on 16 vCPUs (AMD EPYC).", "BoltzTraP2, band interpolation and Boltzmann transport, 2 runs (9 atoms, 5 bands): 4 s (49 irreducible k-points) and 5 s (108 irreducible k-points) on 4 vCPUs (AMD EPYC).", "Together these used 9.3 vCPU-minutes."]}}